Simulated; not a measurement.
{"formula": "AcGeRuO6", "space_group": "P-31c", "property": "relaxed structure and formation energy", "method": {"name": "r²SCAN", "program": "dft", "known_error": "On oxides and halides in our tests, it missed measured formation enthalpies by 0.07 eV per atom and volumes by 1% on average."}, "notes": ["A learned potential took the relaxation's first steps, and DFT finished it. No distortion of lower symmetry was looked for, except any that an order of spins or orbitals brings, so the crystal may be unstable against one.", "The values with spin–orbit coupling rest on a further run, with no atom moved and the spins started along c. All the others leave it out.", "The hull is built from a list of measured and predicted phases of these elements, in the same method. Most of those were relaxed by a learned potential and then loosely by DFT, which in a few left the potential's cell as it was.", "In our tests the cohesive energies of 22 transition metals missed by 0.4 eV per atom on average, and a compound carries its elements' errors in proportion.", "Our list of phases has no other structure of this formula, so none was compared.", "Actinium has no stable isotope, so this crystal is radioactive.", "A non-collinear magnetic order, of which none was calculated, may be lower.", "Its gap is called direct or indirect in the zone of the magnetic cell, which is twice as large as the crystal's primitive cell and folds its bands.", "The magnetic orders were compared without spin–orbit coupling, which is strong on Ru, and can change which is lowest.", "r²SCAN can choose the wrong magnetic order, or give one to a crystal that really has none."], "caution": "Some of these results are doubtful; see the notes after them.", "structure": {"cell": {"a": 5.113, "c": 10.758}, "sites": [["Ac", "2b", 0, 0, 0], ["Ge", "2c", "1/3", "2/3", 0.25], ["Ru", "2d", "2/3", "1/3", 0.25], ["O", "12i", 0.0075, 0.3831, 0.1504]], "relaxed_in": "r²SCAN", "before_relaxation": {"source": "a calculated one from the Alexandria database", "space_group": "P-31c", "cell": {"a": 5.185, "c": 10.764}, "sites": [["Ac", "2b", 0, 0, 0], ["Ge", "2c", "1/3", "2/3", 0.25], ["Ru", "2d", "2/3", "1/3", 0.25], ["O", "12i", 0.0074, 0.3817, 0.1491]]}}, "values": {"formation_energy_eV_per_atom": -2.161, "energy_above_hull_meV_per_atom": 0, "cohesive_energy_eV_per_atom": 5.58, "band_gap_eV": 1.21, "gap_is_direct": false, "least_direct_gap_eV": 1.32, "density_g_per_cm3": 6.77, "volume_Å3_per_atom": 13.53, "magnetic_order": "antiferromagnetic", "kind_of_order_is_decided_in_this_method": true, "net_moment_μB_per_formula_unit": 0.0, "formation_energy_with_spin_orbit_eV_per_atom": -2.159, "band_gap_with_spin_orbit_eV": 1.2, "dimensions_of_bonding": 3, "is_polar": false, "nearest_neighbours_Å": {"Ge–O": 1.9, "Ru–O": 1.95, "Ac–O": 2.53}, "neighbours": {"Ac": "6 O at 2.53 Å [AcO₆ octahedron, angles 83 to 97°]", "Ge": "6 O at 1.90 Å [GeO₆ octahedron, angles 81 to 97°]", "Ru": "6 O at 1.95 Å [RuO₆ octahedron, angles 79 to 97°]", "O": "1 Ge at 1.90 Å, 1 Ru at 1.95 Å (Ge–O–Ru 100°) and 1 Ac at 2.53 Å"}, "shortest_distances_of_other_pairs_Å": {"Ge–Ru": 2.95, "Ac–Ge": 3.99, "Ac–Ru": 3.99}, "lowest_mixture_of_other_formulas": [{"formula": "Ac2Ge3O9", "space_group": "C2/m", "share_of_atoms": 0.518, "formation_energy_eV_per_atom": -2.614, "structure_is_by_analogy": true}, {"formula": "Ac4Ru6O19", "space_group": "I23", "share_of_atoms": 0.269, "formation_energy_eV_per_atom": -2.134, "structure_is_by_analogy": true}, {"formula": "Ru2O5", "space_group": "C2/c", "share_of_atoms": 0.194, "formation_energy_eV_per_atom": -1.031, "structure_is_from": "Alexandria"}, {"formula": "O2", "space_group": "C2/m", "share_of_atoms": 0.018, "formation_energy_eV_per_atom": -0.028, "structure_is_from": "the Materials Project"}], "energy_above_that_mixture_meV_per_atom": -31}, "notes_on_the_results": {"notes": ["Through its 6 O, Ac shares corners with 6 Ge and 6 Ru. Through its 6 O, Ge shares edges with 3 Ru, and corners with 6 Ac. Through its 6 O, Ru shares edges with 3 Ge, and corners with 6 Ac.", "The formation energy is relative to fcc Ac, diamond Ge, hcp Ru and O₂ molecules.", "Without a U, the gap in r²SCAN of a compound with moments on an open d shell can be several times too narrow."]}, "run_times": {"relaxation_and_ground_state": ["The learned potential PET-MAD, first guess at the structure, which DFT may not use (18 atoms): 21 s on 4 vCPUs (Intel Xeon).", "r²SCAN single point, 7 runs (18 atoms): from 8 s (75 k-points, light settings) to 47 s (96 k-points, spin-polarised, light settings) on 4 vCPUs (Intel Xeon), summing to 3.3 min.", "r²SCAN single point, 6 runs (spin-polarised): from 16 s (36 atoms, 50 k-points, light settings) to 2.5 min (36 atoms, 128 k-points) on 16 vCPUs (Intel Xeon), summing to 5.2 min.", "r²SCAN relaxation, 2 runs (spin-polarised, 6 steps): 60 s (18 atoms, 108 k-points) and 14 min (36 atoms, 128 k-points) on 16 vCPUs (Intel Xeon).", "r²SCAN single point with band energies, 4 runs (36 atoms, spin-polarised): from 52 s (16 k-points, bands at 14 k-points) to 4.4 min (128 k-points, bands at 74 k-points) on 16 vCPUs (Intel Xeon), summing to 12 min.", "r²SCAN+SOC single point with band energies (36 atoms, 16 k-points, bands at 14 k-points): 12 min on 16 vCPUs (Intel Xeon).", "Together these used 12 vCPU-hours."]}}